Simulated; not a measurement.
{"molecule": "VOF2", "what": "How difluorooxovanadium ionises, takes up an electron and breaks into ions, in the gas", "formula": "F2OV", "about": "Each species is calculated as one molecule in vacuum, in its lowest form found. Molecules are chosen to fill series, and some have never been made.", "series": ["The ions of MOF2, in the gas", "The ions of V(O)X2, in the gas", "The ions of VOFₙ, in the gas", "Ions by the loss of O from MOF2, in the gas", "Ions by the loss of O from V(O)X2, in the gas", "Ions by the loss of O from VOFₙ, in the gas", "Ions by the loss of F from MOF2, in the gas", "Ions by the loss of X from V(O)X2, in the gas", "Ions by the loss of F from VOFₙ, in the gas"], "method": {"program": "PySCF 2.15.1, with density fitting. Our own code converges most of its orbitals, by direct minimisation, moves the atoms, and does some of its sums in a faster order.", "structures": "Relaxed in ωB97X-D3(BJ) and def2-TZVP (def2-SVP on C and H past 12 atoms), with core potentials beyond Kr, and with diffuse s and p functions for an anion. Differences of its forces gave the harmonic vibrations. Hirshfeld's charges and spins rest on spherical, spin-restricted Hartree–Fock atoms in their ground configurations, with fractional fillings.", "search": "A neutral's shapes, conformers and spins were searched with the learned potential OrbMol-v2, and then with DFT. Each ion was relaxed in its likely spins, first in def2-SVP, from the neutral's structure, from forms that the potential proposed and, with up to 8 atoms, from stretched and bent ones. It's the lowest form that any start reached, even if its bonds changed. Other isomers weren't searched for, and may lie lower.", "energies": "Differences of single points on those structures, with all electrons and scalar relativity (X2C), in x2c-TZVPPall with diffuse s, p and d functions (on H, x2c-TZVPall with a diffuse s). Each electronic state is the lowest found in ωB97X-D3(BJ), and the other methods start from it. Open shells are unrestricted, and so is a singlet where that was found to lower it. The main method is ωB97M-V, whose VV10 term is added after convergence, and B2GP-PLYP is a double hybrid. Each species has the spin that is lowest in ωB97M-V, unless all three other functionals put another lower. PBE0, and r²SCAN more so, tend to spread a hole or an extra electron too widely, which makes such ions too stable. An anion counts only if it holds its electron, in ωB97M-V and at its own structure, since the energy of one that doesn't depends on the basis.", "CCSD(T)": "On BHandHLYP's determinant of the same state, in x2c-QZVPPall with diffuse s to f functions (on H, x2c-TZVPPall with diffuse s and p). The empty orbitals are cut to the natural ones with fillings over about 10⁻⁴, and MP2 adds the rest. The valence is correlated, with the outer core of groups 1 to 12 and the filled d shell of groups 13 and 14. It isn't extrapolated to a complete basis.", "shared_terms": "Every method's value includes the same spin–orbit shift, from two-component X2C with Boettger's screening, in a split-valence basis, with 30% exact and 70% non-collinear Slater exchange, whose spin part is scaled where a transition metal's spin would otherwise change. In tests that scaling itself lowered a state by up to 0.14 eV (2% of an ionisation energy), and which states had it isn't recorded. The shift can also miss much of a degenerate level's lowering, which matters most in small radicals of heavy metals. Adiabatic values and thresholds are for 0 K, with the same unscaled zero-point energies. Vertical ones have none. An affinity is positive where the anion lies below the neutral.", "neutrals_whose_search_was_refined_in_PBE0-D3(BJ)_in_dft": ["VOF2", "VF2"]}, "checks_against_measurements": ["On 24 measured vertical ionisation energies of transition metals' compounds (d⁰ and d¹⁰ halides and oxides, metallocenes and two carbonyls), ωB97M-V is off by a mean of 0.22 eV (2.3%), which passes the limit of 5% that was set beforehand, as do its trends. It had no case like this one, so this counts as unchecked.", "On 23 measured adiabatic ionisation energies of transition metals' compounds (small oxides, carbonyls, Cp compounds and three monofluorides), ωB97M-V is off by a mean of 0.22 eV (2.9%), which passes the limit of 5% that was set beforehand, as do its trends. It had no case like this one, so this counts as unchecked.", "On 36 measured adiabatic electron affinities of transition metals' compounds (mostly oxides and carbonyls, with only two halides), ωB97M-V is off by a mean of 0.20 eV (9.8%), which passes the limit of 12% that was set beforehand, as do its trends. It had no case like this one, so this counts as unchecked.", "On 14 measured vertical detachment energies (two thirds of them of metal halides' closed-shell anions), ωB97M-V is off by a mean of 0.13 eV (2.7%), but that is too few to judge. It gave no value for 1 more. Its mean signed error is -2.0%, and its largest is 0.22 eV. Its differences between related molecules are 17% off, and 5 of the 5 that are clearly not zero have the right sign. The other methods' mean errors are PBE0-D3(BJ) 11.1% on 14, r²SCAN-D4 15.0% on 14, B2GP-PLYP-D3(BJ) 5.4% on 14, CCSD(T) 1.2% on 14.", "On 16 measured thresholds of dissociative ionisation (of halomethanes, three hydrides and three carbonyls), ωB97M-V is off by a mean of 0.25 eV (2.1%), which passes the limit of 3% that was set beforehand, as do its trends. It had no case like this one, so this counts as unchecked.", "Vertical affinities and the other thresholds have no check of their own."], "check_of_the_search": "120 of these molecules, of up to 25 atoms, were drawn at random and calculated again from other starts, with twice the search. Of 63 main-group ones, 59 kept their ionisation energies and adiabatic affinity within 0.05 eV (about 0.5% of an ionisation energy), and in 1 a value changed by over 0.2 eV or only one search found the ion. Of 57 with a transition metal, 54 kept their ionisation energies and adiabatic affinity within 0.05 eV (about 0.5% of an ionisation energy), and in none a value changed by over 0.2 eV or only one search found the ion.", "check_in_a_second_code": "Psi4 1.11 repeated ωB97M-V's single points for 56 small molecules drawn at random, from its own first guess and with no search for the electronic state. Of 99 adiabatic ionisation energies and affinities, 88 agree within 0.02 eV (about 0.2% of an ionisation energy, or 1% of an affinity), and 9 differ by over 0.1 eV. In 8 of those Psi4's total energies are the higher, as they would be if it stopped in a higher state. The median difference is 0.3 meV. ", "doubts": ["Some of these results are doubtful; see the notes after them."], "ionisation": {"vertical_ionisation_energy": {"eV": {"ωB97M-V": 10.92, "PBE0-D3(BJ)": 10.84, "r²SCAN-D4": 10.39, "B2GP-PLYP-D3(BJ)": 10.08, "CCSD(T)": 10.54}, "agreement": "They agree on its sign, and span 0.84 eV (8% of ωB97M-V's).", "of_which_eV": {"spin–orbit": 0.0}}, "adiabatic_ionisation_energy": {"eV": {"ωB97M-V": 10.5, "PBE0-D3(BJ)": 10.4, "r²SCAN-D4": 10.02, "B2GP-PLYP-D3(BJ)": 9.84, "CCSD(T)": 10.21}, "agreement": "They agree on its sign, and span 0.66 eV (6% of ωB97M-V's).", "of_which_eV": {"zero-point": 0.04, "spin–orbit": 0.0}}, "the_ion's_relaxation_from_the_neutral's_structure_in_ωB97M-V_eV": -0.47, "the_orbital_that_is_emptied_in_ωB97M-V": {"percent_on": {"V 3d": 74, "V 4s": 11, "F 2p": 7, "O 2p": 4}, "rms_radius_Å": 1.1, "without_that_electron_it_is_a": "singlet"}}, "attachment": {"vertical_electron_affinity": {"eV": {"ωB97M-V": 1.79, "PBE0-D3(BJ)": 1.8, "r²SCAN-D4": 1.52, "B2GP-PLYP-D3(BJ)": 1.47, "CCSD(T)": 1.58}, "agreement": "They agree on its sign, and span 0.33 eV (18% of ωB97M-V's).", "of_which_eV": {"spin–orbit": 0.0}}, "adiabatic_electron_affinity": {"eV": {"ωB97M-V": 2.28, "PBE0-D3(BJ)": 2.22, "r²SCAN-D4": 1.93, "B2GP-PLYP-D3(BJ)": 1.95, "CCSD(T)": 2.06}, "agreement": "They agree on its sign, and span 0.35 eV (15% of ωB97M-V's).", "of_which_eV": {"zero-point": 0.03, "spin–orbit": 0.0}}, "anion's_vertical_detachment_energy": {"eV": {"ωB97M-V": 2.77, "PBE0-D3(BJ)": 2.73, "r²SCAN-D4": 2.39, "B2GP-PLYP-D3(BJ)": 3.21, "CCSD(T)": 2.49}, "agreement": "They agree on its sign, and span 0.82 eV (30% of ωB97M-V's).", "of_which_eV": {"spin–orbit": 0.0}}, "the_ion's_relaxation_from_the_neutral's_structure_in_ωB97M-V_eV": -0.46, "the_extra_electron's_orbital_in_the_relaxed_anion_in_ωB97M-V": {"percent_on": {"V 3d": 87, "F 2p": 10}, "rms_radius_Å": 1.0, "without_that_electron_it_is_a": "doublet"}}, "breaking": {"a_threshold_is": "The least energy that an electron has to bring, for two parts at rest in their lowest forms. An ion can appear later than that, since no barrier or rate of breaking is calculated, and attachment happens only at the molecule's resonances, which aren't calculated either. A negative threshold means that the step gives out energy. To break a bond into neutrals or an ion pair, an electron usually has to excite the molecule first, which can take several eV more than the energy given. Only the breaks that are listed were calculated, and another, such as one within a ligand or the loss of H2 or HX, may need less.", "breaks": [{"parts": [{"species": "VF2", "name": "vanadium difluoride", "spins": {"VF2": "quartet"}, "notes": ["Its ions weren't calculated here."]}, {"species": "O", "name": "oxygen atom", "spins": {"O": "triplet", "O⁺": "quartet", "O⁻": "doublet"}, "in_ωB97M-V_eV": {"adiabatic ionisation energy": 13.79, "adiabatic electron affinity": 1.47}}], "thresholds": [{"bond dissociation energy at 0 K": "VOF2 → VF2 + O", "eV": {"ωB97M-V": 5.56, "PBE0-D3(BJ)": 5.54, "r²SCAN-D4": 6.3, "B2GP-PLYP-D3(BJ)": 6.08, "CCSD(T)": 6.11}, "agreement": "They agree on its sign, and span 0.76 eV (14% of ωB97M-V's).", "of_which_eV": {"zero-point": -0.11, "spin–orbit": 0.0}}, {"dissociative ionisation": "e⁻ + VOF2 → VF2 + O⁺ + 2 e⁻", "eV": {"ωB97M-V": 19.34, "PBE0-D3(BJ)": 19.37, "r²SCAN-D4": 19.99, "B2GP-PLYP-D3(BJ)": 19.72, "CCSD(T)": 19.61}, "agreement": "They agree on its sign, and span 0.65 eV (3% of ωB97M-V's).", "of_which_eV": {"zero-point": -0.11, "spin–orbit": 0.0}, "dissociation_energy_of_VOF2⁺_into_these_in_ωB97M-V_eV": 8.85}, {"dissociative attachment": "e⁻ + VOF2 → VF2 + O⁻", "eV": {"ωB97M-V": 4.09, "PBE0-D3(BJ)": 4.17, "r²SCAN-D4": 4.81, "B2GP-PLYP-D3(BJ)": 4.7, "CCSD(T)": 4.72}, "agreement": "They agree on its sign, and span 0.72 eV (18% of ωB97M-V's).", "of_which_eV": {"zero-point": -0.11, "spin–orbit": 0.0}, "dissociation_energy_of_VOF2⁻_into_these_in_ωB97M-V_eV": 6.37}]}, {"parts": [{"species": "VOF", "name": "fluorooxovanadium", "spins": {"VOF": "triplet", "VOF⁺": "doublet", "VOF⁻": "quartet"}, "in_ωB97M-V_eV": {"adiabatic ionisation energy": 8.87, "adiabatic electron affinity": 1.51}}, {"species": "F", "name": "fluorine atom", "spins": {"F": "doublet", "F⁺": "triplet", "F⁻": "singlet"}, "in_ωB97M-V_eV": {"adiabatic ionisation energy": 17.43, "adiabatic electron affinity": 3.34}}], "thresholds": [{"bond dissociation energy at 0 K": "VOF2 → VOF + F", "eV": {"ωB97M-V": 5.45, "PBE0-D3(BJ)": 5.45, "r²SCAN-D4": 6.05, "B2GP-PLYP-D3(BJ)": 5.73, "CCSD(T)": 5.83}, "agreement": "They agree on its sign, and span 0.60 eV (11% of ωB97M-V's).", "of_which_eV": {"zero-point": -0.08, "spin–orbit": 0.0}}, {"dissociative ionisation": "e⁻ + VOF2 → VOF⁺ + F + 2 e⁻", "eV": {"ωB97M-V": 14.33, "PBE0-D3(BJ)": 14.3, "r²SCAN-D4": 14.54, "B2GP-PLYP-D3(BJ)": 14.3, "CCSD(T)": 14.47}, "agreement": "They agree on its sign, and span 0.24 eV (2% of ωB97M-V's).", "of_which_eV": {"zero-point": -0.05, "spin–orbit": 0.0}, "dissociation_energy_of_VOF2⁺_into_these_in_ωB97M-V_eV": 3.83}, {"dissociative ionisation": "e⁻ + VOF2 → VOF + F⁺ + 2 e⁻", "eV": {"ωB97M-V": 22.88, "PBE0-D3(BJ)": 22.88, "r²SCAN-D4": 23.57, "B2GP-PLYP-D3(BJ)": 23.1, "CCSD(T)": 23.15}, "agreement": "They agree on its sign, and span 0.69 eV (3% of ωB97M-V's).", "of_which_eV": {"zero-point": -0.08, "spin–orbit": 0.0}, "dissociation_energy_of_VOF2⁺_into_these_in_ωB97M-V_eV": 12.39}, {"dissociative attachment": "e⁻ + VOF2 → VOF⁻ + F", "eV": {"ωB97M-V": 3.94, "PBE0-D3(BJ)": 3.8, "r²SCAN-D4": 4.27, "B2GP-PLYP-D3(BJ)": 4.24, "CCSD(T)": 4.22}, "agreement": "They agree on its sign, and span 0.47 eV (12% of ωB97M-V's).", "of_which_eV": {"zero-point": -0.09, "spin–orbit": 0.0}, "dissociation_energy_of_VOF2⁻_into_these_in_ωB97M-V_eV": 6.22}, {"dissociative attachment": "e⁻ + VOF2 → VOF + F⁻", "eV": {"ωB97M-V": 2.12, "PBE0-D3(BJ)": 2.23, "r²SCAN-D4": 2.76, "B2GP-PLYP-D3(BJ)": 2.38, "CCSD(T)": 2.49}, "agreement": "They agree on its sign, and span 0.64 eV (30% of ωB97M-V's).", "of_which_eV": {"zero-point": -0.08, "spin–orbit": 0.0}, "dissociation_energy_of_VOF2⁻_into_these_in_ωB97M-V_eV": 4.4}, {"ion pair": "e⁻ + VOF2 → VOF⁺ + F⁻ + e⁻", "eV": {"ωB97M-V": 10.99, "PBE0-D3(BJ)": 11.08, "r²SCAN-D4": 11.25, "B2GP-PLYP-D3(BJ)": 10.95, "CCSD(T)": 11.12}, "agreement": "They agree on its sign, and span 0.30 eV (3% of ωB97M-V's).", "of_which_eV": {"zero-point": -0.05, "spin–orbit": 0.0}}]}], "notes": ["Some or all of the channels that give an ion of VF2 are missing here, and they may need much less than those given."]}, "structures": [{"species": "VOF2", "spin": "doublet", "⟨S²⟩_in_ωB97M-V": 0.76, "in_ωB97X-D3(BJ)": {"parts": [{"part": "V", "count": 1, "Hirshfeld_charge_e": 0.77, "Hirshfeld_spin": 1.04}, {"part": "O", "count": 1, "distances_Å": {"V–O": 1.552}, "Hirshfeld_charge_e": -0.29, "Hirshfeld_spin": -0.06}, {"part": "F", "count": 2, "distances_Å": {"V–F": 1.756}, "Hirshfeld_charge_e": -0.24, "Hirshfeld_spin": 0.01}], "angles_degrees": {"F–V–F": [124], "F–V–O": [118]}, "zero_point_energy_eV": 0.196, "harmonic_wavenumbers_cm⁻¹": "58 197 284 679 790 1157", "atoms_Å": "V 0.000 0.000 0.000; O -0.340 0.701 -1.342; F -1.255 -0.082 1.226; F 1.621 -0.644 0.202"}}, {"species": "VOF2⁺", "spin": "singlet", "spins_relaxed": ["singlet", "triplet"], "starts_relaxed": {"by the learned potential": 24, "by DFT": 9}, "in_ωB97X-D3(BJ)": {"parts": [{"part": "V", "count": 1, "Hirshfeld_charge_e": 1.2}, {"part": "O", "count": 1, "distances_Å": {"V–O": 1.508}, "Hirshfeld_charge_e": -0.07}, {"part": "F", "count": 2, "distances_Å": {"V–F": 1.671}, "Hirshfeld_charge_e": -0.07}], "angles_degrees": {"F–V–F": [118], "F–V–O": [109]}, "zero_point_energy_eV": 0.236, "harmonic_wavenumbers_cm⁻¹": "172 277 341 844 926 1248", "atoms_Å": "V 0.000 0.000 0.000; O -0.161 1.048 -1.073; F -1.035 0.355 1.264; F 1.626 -0.178 0.344"}}, {"species": "VOF2⁻", "spin": "triplet", "⟨S²⟩_in_ωB97M-V": 2.02, "spins_relaxed": ["singlet", "triplet"], "electronic_energies_of_other_low_spins_over_this_one_eV": {"singlet": {"ωB97M-V": 0.25, "PBE0-D3(BJ)": 0.3, "r²SCAN-D4": 0.17, "B2GP-PLYP-D3(BJ)": 0.33, "note": "This is a mixture of spins (⟨S²⟩ is 0.76 in ωB97M-V), so the pure singlet's gap may differ much."}}, "starts_relaxed": {"by the learned potential": 40, "by DFT": 16}, "in_ωB97X-D3(BJ)": {"parts": [{"part": "V", "count": 1, "Hirshfeld_charge_e": 0.29, "Hirshfeld_spin": 2.0}, {"part": "O", "count": 1, "distances_Å": {"V–O": 1.621}, "Hirshfeld_charge_e": -0.52, "Hirshfeld_spin": -0.08}, {"part": "F", "count": 2, "distances_Å": {"V–F": 1.87}, "Hirshfeld_charge_e": -0.39, "Hirshfeld_spin": 0.04}], "angles_degrees": {"F–V–F": [112], "F–V–O": [124]}, "zero_point_energy_eV": 0.167, "harmonic_wavenumbers_cm⁻¹": "174 176 221 541 581 1002", "atoms_Å": "V 0.000 0.000 0.000; O -0.323 0.861 -1.335; F -1.187 -0.189 1.433; F 1.604 -0.918 0.286"}}], "notes_on_the_results": {"doubts": ["ωB97M-V is 0.63 eV from CCSD(T) for e⁻ + VOF2 → VF2 + O⁻ (and over 0.35 eV for the vertical ionisation energy and 3 more thresholds), so the main value is unsure.", "CCSD(T) is unsure, since its triples move it by 1.25 eV for e⁻ + VOF2 → VF2 + O⁺ + 2 e⁻ (and over 0.6 eV for the adiabatic ionisation energy, the vertical ionisation energy and 3 more thresholds).", "In the reference determinant of B2GP-PLYP-D3(BJ), VOF2 at the anion's structure is a mixture of spins (⟨S²⟩ is 1.21, against 0.75 for a pure doublet), which makes B2GP-PLYP-D3(BJ) less sure."]}, "run_times": ["ωB97X-D3(BJ) relaxations of a neutral species, with its vibrations, and its single points in four functionals and with spin–orbit coupling, and its ions at that structure, its Hartree–Fock orbitals and its dipole in small fields, in PySCF, 4 runs (1 to 4 atoms): 14 to 496 s each on 4 vCPUs (AMD EPYC).", "CCSD(T) in a quadruple-zeta basis, in PySCF, 6 runs (4 atoms): 61 to 419 s each on 16 vCPUs (AMD EPYC, Intel Xeon).", "search over the ions' shapes, conformers and spins, with the learned potential OrbMol-v2, 2 runs (3 to 4 atoms): 29 s each on 4 vCPUs (AMD EPYC).", "ωB97X-D3(BJ) relaxations of a cation, with its vibrations, and its single points in four functionals and with spin–orbit coupling, in PySCF, 4 runs (1 to 4 atoms): 7 to 246 s each on 4 vCPUs (AMD EPYC).", "ωB97X-D3(BJ) relaxations of an anion, with its vibrations, and its single points in four functionals and with spin–orbit coupling, in PySCF, 4 runs (1 to 4 atoms): 10 to 543 s each on 4 vCPUs (AMD EPYC).", "ωB97X-D3(BJ) relaxations of a neutral species, with its vibrations, and its single points in four functionals and with spin–orbit coupling, in PySCF (3 atoms): 152 s on 4 vCPUs (AMD EPYC).", "CCSD(T) in a quadruple-zeta basis, in PySCF, 4 runs (3 atoms): 109 to 286 s each on 8 vCPUs (AMD EPYC).", "CCSD(T) in a quadruple-zeta basis, in PySCF, 6 runs (1 atoms): 5 to 10 s each on 4 vCPUs (AMD EPYC).", "search over shapes, conformers and spins, with the learned potential OrbMol-v2 (3 atoms): 13 s on 4 vCPUs (AMD EPYC)."]}